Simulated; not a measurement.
{"formula": "VMnRu2", "space_group": "Fm-3m", "property": "magnetocrystalline anisotropy and orbital moments", "method": {"name": "r²SCAN with spin–orbit coupling, by second variation with a local stand-in for r²SCAN's exchange–correlation kernel in the spins' response", "program": "dft", "known_error": "We haven't tested its orbital moments against measurements."}, "notes": ["Orbital moments are means over a site's atoms, within atomic spheres, in second variation, and positive where parallel to the atom's spin.", "The finest k-mesh has 729 points, with 43 empty bands and a smearing of 0.1 eV.", "The remaining notes are on the crystal's structure and ground state.", "r²SCAN can give a metal moments that are too large, or that the real one lacks, and can choose the wrong order."], "values": {"anisotropy_constant_MJ_per_m3": null, "spin_magnetisation_T": 0.89, "orbital_moments_μB": {"spins along a": {"V": -0.007, "Mn": 0.02}}}, "structure": {"cell": {"a": 5.989}, "sites": [["V", "4a", 0, 0, 0], ["Mn", "4b", 0.5, 0.5, 0.5], ["Ru", "8c", 0.25, 0.25, 0.25]], "relaxed_in": "r²SCAN", "starting_structure": "a calculated one from the Open Quantum Materials Database"}, "ground_state": {"method": "r²SCAN", "program": "dft", "energy_above_hull_meV_per_atom": 0, "magnetic_order": "ferromagnetic"}, "notes_on_the_results": {"notes": ["Spin–orbit coupling is added to the collinear state by second variation. In r²SCAN the spin moments within atomic spheres are V 0.45, Mn 3.56 μB.", "The crystal and its order are cubic, so to second order in the coupling no direction is favoured. The fourth-order constant that is left isn't calculated. In a metal it is usually some hundredths of a MJ/m³, but can be much more where an atom has a large orbital moment."]}, "run_times": {"this_property": ["r²SCAN single point with force-theorem magnetic anisotropy (4 atoms, 9×9×9 k-mesh, spin-polarised): 18 s on 4 vCPUs (AMD EPYC)."]}}